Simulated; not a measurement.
{"formula": "KOH·H2O", "space_group": "P2_1/c", "property": "refractive index and optical absorption", "method": {"name": "r²SCAN by independent particles, moved to HSE06's gap, without excitons, local fields, phonons or spin–orbit coupling", "program": "dft", "known_error": "In our tests on 54 crystals with direct gaps over 1.2 eV, it missed the refractive index measured below the gap by 3% on average, while Abbe numbers were about a quarter too high, and absorption near the edge was often only half the measured."}, "notes": ["The onsets share the error of HSE06's gap. In our tests on 19 crystals other than halides to which it gave over 6 eV, HSE06 missed the measured gap, mostly an edge of absorption, by 0.65 eV on average, and was usually too narrow.", "The remaining notes are on the crystal's structure and ground state.", "The gap in r²SCAN is typically 20 to 30% too narrow, by our tests."], "values": {"refractive_index_at_long_wavelengths": 1.5, "electronic_permittivity": 2.24, "refractive_index_at_589_nm": 1.51, "refractive_index_at_589_nm_by_polarisation": {"along b": 1.49, "perpendicular to the bc plane": 1.5, "along c": 1.53}, "birefringence_at_long_wavelengths": 0.029, "birefringence_at_589_nm": 0.03, "abbe_number": 73, "onset_of_direct_absorption_at_1_per_μm_eV": 6.75, "onset_above_band_gap_eV": 0.45, "onset_of_direct_absorption_at_10_per_μm_eV": 7.65, "direct_absorption_at_589_nm_per_μm": 0, "efficiency_of_an_ideal_solar_cell_0.5_μm_thick_by_direct_absorption_percent": 0.0}, "structure": {"cell": {"a": 5.817, "b": 5.734, "c": 7.827, "beta": 109.53}, "sites": [["K", "4e", 0.2031, 0.2448, 0.4248], ["O", "4e", 0.1552, 0.7438, 0.4142], ["O", "4e", 0.4448, 0.6368, 0.7372], ["H", "4e", 0.269, 0.701, 0.5399], ["H", "4e", 0.2685, 0.7089, 0.8462], ["H", "4e", 0.488, 0.0271, 0.2469]], "relaxed_in": "r²SCAN", "starting_structure": "a calculated one from the Materials Project"}, "ground_state": {"method": "r²SCAN", "program": "dft", "energy_above_hull_meV_per_atom": 0, "magnetic_order": "none"}, "notes_on_the_results": {"notes": ["Every transition is moved up by 1.13 eV, which makes the least direct gap 6.32 eV, as in HSE06. The band gap in HSE06 is 6.29 eV, and without phonons nothing is absorbed between the two.", "The transition across r²SCAN's least direct gap, at Γ, is weak: its Kane energy 2|p|²/m is 0.02 eV, as a mean over polarisations. The first transition at that point whose mean Kane energy is 1 eV or more lies 0.39 eV higher.", "Direct absorption that is under 1 per μm, but can still matter in a thick piece, begins at the least direct gap of 6.32 eV.", "Some polarisation reaches 1 per μm at 6.71 eV, and at 7.44 eV all of them do, a spread of 0.73 eV. The first polarisation lies along c and the last along b, 90° apart.", "Up to 13 eV, the mean ε₂, smoothed, has a peak of 2.1 at 9.7 eV."]}, "run_times": {"this_property": ["HSE06 single point with band energies (24 atoms, 24 k-points, bands at 4 k-points): 14 s on 16 vCPUs (AMD EPYC).", "r²SCAN single point with independent-particle optics, 2 runs (24 atoms, 72 k-points): 20 s (1 k-point for the optics, 40 empty bands) and 3.7 min (60 empty bands) on 4 vCPUs (AMD EPYC).", "Together these used 20 vCPU-minutes."]}}